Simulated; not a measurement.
{"property": "adsorption energy", "adsorbate": "Cl", "adsorbate_name": "chlorine atom", "adsorbate_formula": "Cl", "surface": "bare Cu(110)", "series": ["Adsorption of single atoms on bare Cu(110), changing the element", "Adsorption of Cl on bare Cu, changing the face"], "definition": "The energy of the slab with one adsorbate, less those of the relaxed clean slab and the free adsorbate, so that a negative one means binding. It has no zero-point, thermal or spin–orbit term.", "method": "Plane-wave PAW DFT, with a dipole correction and Gaussian smearing of 0.2 eV, extrapolated to none. r²SCAN+rVV10 relaxed the slabs at a cutoff of 570 eV with a shifted 2×2 mesh, and their energies are single points with a shifted 4×4 mesh. rev-vdW-DF2, vdW-DF2 and RPBE each relaxed the lowest structure and its references again, with no search of its own (so a looser form may be lower in it) and with the slab scaled to its own lattice, at 510 eV (570 for vdW-DF2). The free adsorbate is in a box, at Γ with 0.01 eV of smearing. The DFT code's cutoffs are the middle of a smooth edge, and its single points have its search for lower electronic states. The slab's runs have no spin, and that with the adsorbate was tested for a magnetic state.", "slab": "The slab was cut from the bulk crystal, with 6 atomic layers. The lowest 2 are held at the bulk's places. Its cell has 72 Cu, and one adsorbate on one side, which is 0.93 per nm².", "search": "The learned potential PET-MAD with D3 and another learned potential proposed poses from 128 starts and 8 further moves. DFT took a few steps in 4 trials, and went on to relax 2. The search didn't look for reactions with the surface or for sites beneath it, which may lie lower. Starts were put in contact, so a barrier may lie between the gas and a structure here.", "known_errors": "Against 21 measured energies of atoms, CH₃, CO and NO on late transition metals, most at a higher coverage than ours, r²SCAN+rVV10 failed our check. It missed them by 0.55 eV on average (23% of their mean), always binding too strongly, and changes between like cases by 0.14 eV (38%). The other methods' errors in the energies were 20% in rev-vdW-DF2, 8% in vdW-DF2 and 8% in RPBE. For CO and NO alone r²SCAN+rVV10's error was 51%, and it put CO on another site on 4 of 5 metals where it is measured on top. None of those adsorbates had Cl. Against the RPA on its own structures, on Cu, Ru, Mo and TiN, r²SCAN+rVV10 bound molecules more strongly by 0.42 eV on average (44%, in 38 cases), and atoms and radicals by 0.45 eV (12%, in 17). rev-vdW-DF2 did so by 21% and 13%. In 70 random cases, two searches that were at least as thorough as this one differed by over 0.05 eV in five (by up to 1.2 eV, or about 50%), and in a sixth only one of them found a minimum with the molecule whole. So a lower structure is missed in a few per cent or more. In 25 cases, 1.3 to 2 times the area moved the energy by 0.02 eV on average (1%), and 0.19 at most. On ten metallic faces two more held layers moved CO's and O's energies by 0.06 eV on average (2%), and by 0.13 at most.", "adsorption_energy_eV": {"r²SCAN+rVV10": -3.88, "rev-vdW-DF2": -3.66, "vdW-DF2": -3.23, "RPBE": -3.28}, "the_same_from_half_of_Cl2_eV": {"r²SCAN+rVV10": -2.57, "rev-vdW-DF2": -2.24, "vdW-DF2": -2.09, "RPBE": -1.98}, "in_r²SCAN+rVV10": {"geometry": {"about": "A bond here is a distance within 0.4 Å of the sum of two covalent radii, or 0.3 Å with H.", "binding": "It is bonded to 2 Cu of the surface.", "bonds_to_the_surface": {"adsorbate Cl to surface Cu": {"ang": [2.24, 2.24], "bond_index_ICOBI": [0.24, 0.24]}}, "height_of_its_lowest_Cl_over_the_outermost_Cu_ang": 1.92, "largest_move_in_the_slab_but_for_H_ang": {"Cu": 0.09}, "shortest_distance_to_its_periodic_images_ang": 10.07}, "parts_of_the_energy_eV": {"straining_the_slab": 0.07, "joining_the_two_in_those_shapes": -3.95}, "rVV10's_term_within_the_whole_eV": -0.14, "bader_charges_e": {"net_on_the_adsorbate's_atoms": -0.57, "at_its_closest_bonds_before_and_after": {"surface Cu": [0.0, 0.21]}}, "work_function_clean_and_covered_eV": [4.53, 4.84], "d_band_centre_of_the_clean_site_from_the_fermi_level_eV": {"Cu": -2.44}, "moments_muB": {"free_adsorbate": 1.0, "clean_slab": 0.0, "slab_with_the_adsorbate": 0.0, "of_which_on_the_adsorbate_by_hirshfeld": 0.0}, "vibrations": {"about": "Harmonic and unscaled. The slab is fixed but for atoms bonded to the adsorbate (unless 6.5 or more times as heavy as their partner), so some modes are partly the slab's. The zero-point change is with all of it fixed. The adsorbed list has only modes with over 12% of their kinetic energy on the adsorbate. Modes against the surface are rough, and those under 100 cm⁻¹ aren't listed.", "adsorbed_per_cm": [312], "change_of_zero_point_energy_on_adsorption_eV": 0.03}, "other_relaxed_structures": [{"binding": "It is bonded to 2 Cu of the surface.", "closest_bonds": ["adsorbate Cl to surface Cu, 2.31 Å", "adsorbate Cl to surface Cu, 2.32 Å"], "energy_from_the_same_zero_eV": -3.71}], "structure": {"about": "In Å, from the slab's nearest atom, with z along the outward normal.", "cell_ang": [[10.07, 0.0, 0.0], [0.0, 10.681, 0.0], [0.0, 0.0, 23.0]], "adsorbate": ["Cl 1.28 0.00 1.84"], "nearest_atoms_of_the_slab": ["Cu 0.00 0.00 0.00", "Cu 2.56 0.00 0.00", "Cu 1.28 1.78 -1.26", "Cu 1.28 -1.78 -1.26", "Cu 2.54 3.56 -0.10", "Cu 0.02 3.56 -0.10", "Cu 2.54 -3.56 -0.10", "Cu 0.02 -3.56 -0.10", "Cu 5.07 0.00 -0.11", "Cu -2.51 0.00 -0.11"]}}, "as_the_other_functionals_relaxed_it": {"rev-vdW-DF2": {"lattice_longer_by_percent": 1.3, "bond_from_its_Cl_to_Cu_ang": 2.26}, "vdW-DF2": {"lattice_longer_by_percent": 5.4, "bond_from_its_Cl_to_Cu_ang": 2.34}, "RPBE": {"lattice_longer_by_percent": 3.2, "bond_from_its_Cl_to_Cu_ang": 2.3}}, "orbital_levels_from_the_vacuum_eV": {"about": "An empty level within 1.2 eV of the vacuum is left out.", "r²SCAN+rVV10": {"free_adsorbate": {"highest_filled": -8.41, "lowest_empty": -7.13}}}, "runs_below": "They are those on the slab with its adsorbate, and any that ran out of memory. The references' had like inputs, and are left out with their warnings. The first steps were stopped after six on purpose, which the DFT code can call a failure.", "run_times": ["relaxations with a learned potential, and not DFT (73 atoms): 5 s on one shared H100.", "search for poses with the learned potential PET-MAD-S 1.6.0 and D3 (73 atoms): 200 s on 16 vCPUs (AMD EPYC).", "r²SCAN+rVV10 first steps from several poses in the DFT code (73 atoms): 625 s on 8 vCPUs (AMD EPYC).", "r²SCAN+rVV10 forces at displaced structures, for vibrations, in the DFT code (73 atoms): 941 s on 8 vCPUs (AMD EPYC).", "r²SCAN+rVV10 single point (73 atoms): 438 s on 32 vCPUs (AMD EPYC).", "r²SCAN+rVV10 single point (73 atoms): 213 s on 16 vCPUs (AMD EPYC).", "rev-vdW-DF2 relaxation (73 atoms): 66 s on 8 vCPUs (AMD EPYC).", "rev-vdW-DF2 single point (73 atoms): 80 s on 16 vCPUs (AMD EPYC).", "vdW-DF2 relaxation (73 atoms): 110 s on 8 vCPUs (AMD EPYC).", "vdW-DF2 single point (73 atoms): 102 s on 16 vCPUs (AMD EPYC).", "RPBE relaxation (73 atoms): 67 s on 8 vCPUs (AMD EPYC).", "RPBE single point (73 atoms): 91 s on 16 vCPUs (Intel Xeon)."]}